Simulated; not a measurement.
{"formula": "MgIn3Bi", "space_group": "P-1", "property": "plasma frequency and Fermi velocity", "method": {"name": "r²SCAN+rVV10", "program": "The DFT code and BoltzTraP2 26.3.1", "known_error": "In our tests on 28 metals, its plasma frequencies missed the measured ones by 13% in the median and were mostly too high, most of all in the magnets Fe and FeSn, at 1.7 and 2.6 times the measured."}, "notes": ["BoltzTraP2 interpolated the bands from 10166 irreducible k-points. The sums over the Fermi surface are at 300 K, without spin–orbit coupling. The plasma frequency is Drude's, unscreened. All electrons are taken to have one mean free path λ, which isn't calculated. Correlations that make electrons heavier are left out."], "values": {"plasma_frequency_eV": 5.86, "rms_fermi_velocity_1e5_m_per_s": 9.43, "resistivity_times_mean_free_path_1e-16_ohm_m2": 14.2, "lowest_plasma_frequency_eV": 4.64, "highest_plasma_frequency_eV": 6.5, "resistivity_times_mean_free_path_along_best_axis_1e-16_ohm_m2": 11.7, "resistivity_times_mean_free_path_along_worst_axis_1e-16_ohm_m2": 21.1}, "structure": {"cell": {"a": 4.338, "b": 5.665, "c": 11.491, "alpha": 88.22, "beta": 89.49, "gamma": 68.37}, "sites": [["Mg", "2i", 0.0569, 0.3856, 0.3666], ["In", "2i", 0.1551, 0.1909, 0.0444], ["In", "2i", 0.232, 0.0267, 0.7326], ["In", "2i", 0.3501, 0.7999, 0.4526], ["Bi", "2i", 0.477, 0.5464, 0.1803]], "relaxed_in": "r²SCAN+rVV10", "starting_structure": "a calculated one from the Alexandria database"}, "ground_state": {"method": "r²SCAN+rVV10", "program": "dft", "energy_above_hull_meV_per_atom": 90, "magnetic_order": "none"}, "notes_on_the_results": {"notes": ["The plasma frequency is 6.50 eV at 16° from the normal to the ac plane, 6.26 at 7° from a and 4.64 at 13° from the normal to the ab plane, with a root mean square of 5.86. On their own k-mesh, these sums have 0.39 states per eV and atom at the Fermi level.", "The resistivity times λ is 11.7 × 10⁻¹⁶ Ω m² at 15° from the normal to the ac plane, 12.7 at 6° from a and 21.1 at 12° from the normal to the ab plane, with a harmonic mean of 14.2."]}, "run_times": {"this_property": ["r²SCAN+rVV10 single point with band energies, 14 runs (10 atoms, 189 k-points): from 15 s (bands at 146 k-points) to 75 s (bands at 2,033 k-points) on 16 vCPUs (Intel Xeon), summing to 11 min.", "BoltzTraP2, band interpolation and Boltzmann transport, 3 runs (10 atoms, 8 bands): from 8 s (146 irreducible k-points) to 16 s (1,156 irreducible k-points) on 4 vCPUs (Intel Xeon), summing to 35 s.", "BoltzTraP2, band interpolation and Boltzmann transport, 2 runs (10 atoms, 8 bands): 31 s (3,451 irreducible k-points) and 4.3 min (10,166 irreducible k-points) on 32 vCPUs (Intel Xeon).", "Together these used 5.4 vCPU-hours."]}}